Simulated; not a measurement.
{"series": "addition to dangling bonds, as the reaction changes (crystal: Si; face: (001)-2×1; cover of the other sites: none; at neighbouring atoms of two dimers in one row (bare Si and bare Si))", "what_changes": "the reaction", "about": "These values are gathered from the members' own records, and the series may have further members that aren't given here. A pair of members is compared in the methods that have both. The methods disagree on it if two put it in opposite orders, each by more than any stated margin, and it's otherwise too close to tell if one is within that margin. Signs are counted likewise. A percentage is null where the mean size is within the margin. Agreement between methods doesn't show that they're right.", "quantities": [{"quantity": "the largest rise on the whole way from the reactants to the products, any desorption included, in eV", "methods_and_checks": ["Plane-wave PAW DFT on slabs in the DFT code, with no zero-point terms. A learned potential proposed the structures, r²SCAN+rVV10 converged them, and any other method is a single point on those. This sort of step missed our check against measurements. Against the measured activation energy of acetylene's sticking on Si(001), with zero-point terms added and the lowest of our mechanisms, r²SCAN+rVV10 was 0.50 eV too low (311% of its size). On the same structures the error was 0.48 eV (302%) in HSE06-D3(BJ), 0.41 eV (255%) in rev-vdW-DF2, 0.01 eV (6%) in RPBE. An apparent activation energy of sticking is only a rough measure of the saddle's energy from the gas. RPBE has no dispersion term, so can put a state that dispersion binds, as it does a large adsorbed molecule, far too high. The methods' agreement is therefore also counted without it."], "members": [{"member": "C₂H₂(g) → C₂H₂*", "note": "Its value was withheld."}, {"member": "C₂H₄(g) → C₂H₄*", "note": "Its own record lists a doubt.", "r²SCAN+rVV10": 0.19, "HSE06-D3(BJ)": 0.25, "rev-vdW-DF2": 0.14, "RPBE": 0.09}, {"member": "GeCl₂(g) → GeCl₂*", "note": "No saddle was found. Its own record lists a doubt.", "r²SCAN+rVV10": 0.0}, {"member": "GeH₂(g) → GeH₂*", "note": "Its value was withheld."}, {"member": "SiCl₂(g) → SiCl₂*", "note": "No saddle was found. Its own record lists a doubt.", "r²SCAN+rVV10": 0.0}, {"member": "SiHCl(g) → SiHCl*", "note": "No saddle was found. Its own record lists a doubt.", "r²SCAN+rVV10": 0.0}, {"member": "SiH₂(g) → SiH₂*", "note": "Its value was withheld."}]}, {"quantity": "the adsorption energy, in eV", "methods_and_checks": ["Plane-wave PAW DFT on slabs in the DFT code, with no zero-point terms. A learned potential proposed the structures, r²SCAN+rVV10 converged them, and any other method is a single point on those. This sort of step missed our check against measurements. Against the measured activation energy of acetylene's sticking on Si(001), with zero-point terms added and the lowest of our mechanisms, r²SCAN+rVV10 was 0.50 eV too low (311% of its size). On the same structures the error was 0.48 eV (302%) in HSE06-D3(BJ), 0.41 eV (255%) in rev-vdW-DF2, 0.01 eV (6%) in RPBE. An apparent activation energy of sticking is only a rough measure of the saddle's energy from the gas. RPBE has no dispersion term, so can put a state that dispersion binds, as it does a large adsorbed molecule, far too high. The methods' agreement is therefore also counted without it."], "members": [{"member": "C₂H₂(g) → C₂H₂*", "note": "Its own record lists a doubt.", "r²SCAN+rVV10": -0.73, "HSE06-D3(BJ)": -0.74, "rev-vdW-DF2": -0.62, "RPBE": -0.16}, {"member": "C₂H₄(g) → C₂H₄*", "note": "Its own record lists a doubt.", "r²SCAN+rVV10": -0.85, "HSE06-D3(BJ)": -0.86, "rev-vdW-DF2": -0.72, "RPBE": -0.18}, {"member": "GeH₂(g) → GeH₂*", "note": "The gas was only found bound by one of the step's own new bonds."}, {"member": "SiH₂(g) → SiH₂*", "note": "The gas was only found bound by one of the step's own new bonds."}], "agreement": {"margin": 0.03, "all methods but RPBE": {"on_each_member's_sign": {"agree": 2, "disagree": 0}, "on_each_pair's_order": {"agree": 1, "disagree": 0}}, "all methods": {"on_each_member's_sign": {"agree": 2, "disagree": 0}, "on_each_pair's_order": {"agree": 0, "disagree": 0, "too_close_to_tell": 1}}, "HSE06-D3(BJ) against r²SCAN+rVV10": {"on_each_member's_sign": {"agree": 2, "disagree": 0}, "on_each_pair's_order": {"agree": 1, "disagree": 0}, "mean_difference": -0.01, "mean_absolute_difference_as_percent_of_the_mean_size": 1.3, "mean_absolute_difference_in_changes_between_members_as_percent_of_their_mean_size": 0.0}, "rev-vdW-DF2 against r²SCAN+rVV10": {"on_each_member's_sign": {"agree": 2, "disagree": 0}, "on_each_pair's_order": {"agree": 1, "disagree": 0}, "mean_difference": 0.12, "mean_absolute_difference_as_percent_of_the_mean_size": 15.2, "mean_absolute_difference_in_changes_between_members_as_percent_of_their_mean_size": 16.7}, "RPBE against r²SCAN+rVV10": {"on_each_member's_sign": {"agree": 2, "disagree": 0}, "on_each_pair's_order": {"agree": 0, "disagree": 0, "too_close_to_tell": 1}, "mean_difference": 0.62, "mean_absolute_difference_as_percent_of_the_mean_size": 78.5, "mean_absolute_difference_in_changes_between_members_as_percent_of_their_mean_size": 83.3}}}, {"quantity": "the reaction energy, in eV", "methods_and_checks": ["Plane-wave PAW DFT on slabs in the DFT code, with no zero-point terms. A learned potential proposed the structures, r²SCAN+rVV10 converged them, and any other method is a single point on those. This sort of step missed our check against measurements. Against the measured activation energy of acetylene's sticking on Si(001), with zero-point terms added and the lowest of our mechanisms, r²SCAN+rVV10 was 0.50 eV too low (311% of its size). On the same structures the error was 0.48 eV (302%) in HSE06-D3(BJ), 0.41 eV (255%) in rev-vdW-DF2, 0.01 eV (6%) in RPBE. An apparent activation energy of sticking is only a rough measure of the saddle's energy from the gas. RPBE has no dispersion term, so can put a state that dispersion binds, as it does a large adsorbed molecule, far too high. The methods' agreement is therefore also counted without it."], "members": [{"member": "C₂H₂(g) → C₂H₂*", "note": "Its own record lists a doubt.", "r²SCAN+rVV10": -2.97, "HSE06-D3(BJ)": -2.92, "rev-vdW-DF2": -2.52, "RPBE": -2.08}, {"member": "C₂H₄(g) → C₂H₄*", "note": "Its own record lists a doubt.", "r²SCAN+rVV10": -2.28, "HSE06-D3(BJ)": -2.23, "rev-vdW-DF2": -1.82, "RPBE": -1.32}, {"member": "GeCl₂(g) → GeCl₂*", "note": "Its own record lists a doubt.", "r²SCAN+rVV10": -2.03, "HSE06-D3(BJ)": -2.05, "rev-vdW-DF2": -1.47, "RPBE": -0.87}, {"member": "GeH₂(g) → GeH₂*", "note": "Its own record lists a doubt.", "r²SCAN+rVV10": -3.12, "HSE06-D3(BJ)": -3.03, "rev-vdW-DF2": -2.52, "RPBE": -2.13}, {"member": "SiCl₂(g) → SiCl₂*", "note": "Its own record lists a doubt.", "r²SCAN+rVV10": -2.8, "HSE06-D3(BJ)": -2.81, "rev-vdW-DF2": -2.2, "RPBE": -1.63}, {"member": "SiHCl(g) → SiHCl*", "note": "Its own record lists a doubt.", "r²SCAN+rVV10": -3.34, "HSE06-D3(BJ)": -3.28, "rev-vdW-DF2": -2.72, "RPBE": -2.33}, {"member": "SiH₂(g) → SiH₂*", "note": "Its own record lists a doubt.", "r²SCAN+rVV10": -3.68, "HSE06-D3(BJ)": -3.61, "rev-vdW-DF2": -3.11, "RPBE": -2.77}], "agreement": {"margin": 0.03, "all methods but RPBE": {"on_each_member's_sign": {"agree": 7, "disagree": 0}, "on_each_pair's_order": {"agree": 20, "disagree": 0, "too_close_to_tell": 1}}, "all methods": {"on_each_member's_sign": {"agree": 7, "disagree": 0}, "on_each_pair's_order": {"agree": 20, "disagree": 0, "too_close_to_tell": 1}}, "HSE06-D3(BJ) against r²SCAN+rVV10": {"on_each_member's_sign": {"agree": 7, "disagree": 0}, "on_each_pair's_order": {"agree": 21, "disagree": 0}, "mean_difference": 0.0414, "mean_absolute_difference_as_percent_of_the_mean_size": 1.7, "mean_absolute_difference_in_changes_between_members_as_percent_of_their_mean_size": 6.8}, "rev-vdW-DF2 against r²SCAN+rVV10": {"on_each_member's_sign": {"agree": 7, "disagree": 0}, "on_each_pair's_order": {"agree": 20, "disagree": 0, "too_close_to_tell": 1}, "mean_difference": 0.551, "mean_absolute_difference_as_percent_of_the_mean_size": 19.1, "mean_absolute_difference_in_changes_between_members_as_percent_of_their_mean_size": 11.2}, "RPBE against r²SCAN+rVV10": {"on_each_member's_sign": {"agree": 7, "disagree": 0}, "on_each_pair's_order": {"agree": 21, "disagree": 0}, "mean_difference": 1.01, "mean_absolute_difference_as_percent_of_the_mean_size": 35.1, "mean_absolute_difference_in_changes_between_members_as_percent_of_their_mean_size": 18.8}}}]}